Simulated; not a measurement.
{"series": "A free film of tetragonal (P4₂/nmc) HfO2 with (001) faces, at its crystal's own lattice, with 2 × (O replaced by 2 F) on each face of the cell", "what_changes": "the thickness", "about": "These values are gathered from the members' own records, and the series may have further members that aren't given here. A pair of members is compared in the methods that have both. The methods disagree on it if two put it in opposite orders, each by more than any stated margin, and it's otherwise too close to tell if one is within that margin. Signs are counted likewise. A percentage is null where the mean size is within the margin. Agreement between methods doesn't show that they're right.", "quantities": [{"quantity": "the mean surface energy of its two faces, against free HF and H2O at 0 K, in J/m²", "methods_and_checks": ["Single points, in VASP unless another code is named, on r²SCAN+rVV10 structures that the learned potential PET-MAD searched, at 0 K with static nuclei. One-shot HSE06 is HSE06's energy and levels on r²SCAN+rVV10's orbitals, without self-consistency. It hasn't been checked against measurements. A search with twice the effort, from another seed, found a lower form, by over 0.02 J/m², in 3 of 34 films with an ending or moved ions that keep their phase. The largest gain was 0.09 J/m², or 8% of their mean surface energy. The records give the forms so found, but a film with no such start may have missed as much."], "members": [{"member": "2 layers", "note": "It has left its phase, as it was cut."}, {"member": "4 layers", "note": "It has left its phase, as it was cut, and its middle fits the polar orthorhombic (Pca2₁) crystal. The bare film that its change counts from is only metastable, 0.08 J/m² over one that has left the phase, in r²SCAN+rVV10."}, {"member": "6 layers", "note": "A film that we count as having left this phase is 0.46 J/m² lower in r²SCAN+rVV10. Any faces with which it leaves its phase are passed over, so its faces needn't be those that it has at other thicknesses. The bare film that its change counts from is only metastable, 0.19 J/m² over one that has left the phase, in r²SCAN+rVV10.", "r²SCAN+rVV10": -0.85, "r²SCAN": -0.99, "PBEsol": -0.752, "LDA": -0.996, "one-shot HSE06": -0.786, "HSE06": -0.787}, {"member": "8 layers", "note": "A film that we count as having left this phase is 0.46 J/m² lower in r²SCAN+rVV10. Any faces with which it leaves its phase are passed over, so its faces needn't be those that it has at other thicknesses.", "r²SCAN+rVV10": -0.823, "r²SCAN": -0.969, "PBEsol": -0.726, "LDA": -0.95, "one-shot HSE06": -0.763, "HSE06": -0.764}], "agreement": {"margin": 0.02, "all methods": {"on_each_member's_sign": {"agree": 2, "disagree": 0}, "on_each_pair's_order": {"agree": 1, "disagree": 0}}, "r²SCAN against r²SCAN+rVV10": {"on_each_member's_sign": {"agree": 2, "disagree": 0}, "on_each_pair's_order": {"agree": 1, "disagree": 0}, "mean_difference": -0.143, "mean_absolute_difference_as_percent_of_the_mean_size": 17.1, "mean_absolute_difference_in_changes_between_members_as_percent_of_their_mean_size": 22.2}, "PBEsol against r²SCAN+rVV10": {"on_each_member's_sign": {"agree": 2, "disagree": 0}, "on_each_pair's_order": {"agree": 1, "disagree": 0}, "mean_difference": 0.0975, "mean_absolute_difference_as_percent_of_the_mean_size": 11.7, "mean_absolute_difference_in_changes_between_members_as_percent_of_their_mean_size": 3.7}, "LDA against r²SCAN+rVV10": {"on_each_member's_sign": {"agree": 2, "disagree": 0}, "on_each_pair's_order": {"agree": 1, "disagree": 0}, "mean_difference": -0.137, "mean_absolute_difference_as_percent_of_the_mean_size": 16.3, "mean_absolute_difference_in_changes_between_members_as_percent_of_their_mean_size": 70.4}, "one-shot HSE06 against r²SCAN+rVV10": {"on_each_member's_sign": {"agree": 2, "disagree": 0}, "on_each_pair's_order": {"agree": 1, "disagree": 0}, "mean_difference": 0.062, "mean_absolute_difference_as_percent_of_the_mean_size": 7.4, "mean_absolute_difference_in_changes_between_members_as_percent_of_their_mean_size": 14.8}, "HSE06 against r²SCAN+rVV10": {"on_each_member's_sign": {"agree": 2, "disagree": 0}, "on_each_pair's_order": {"agree": 1, "disagree": 0}, "mean_difference": 0.061, "mean_absolute_difference_as_percent_of_the_mean_size": 7.3, "mean_absolute_difference_in_changes_between_members_as_percent_of_their_mean_size": 14.8}}}, {"quantity": "the film's energy over the compound's usual crystal, against free HF and H2O at 0 K, in meV per cation", "methods_and_checks": ["Single points, in VASP unless another code is named, on r²SCAN+rVV10 structures that the learned potential PET-MAD searched, at 0 K with static nuclei. One-shot HSE06 is HSE06's energy and levels on r²SCAN+rVV10's orbitals, without self-consistency. It hasn't been checked against measurements. A search with twice the effort, from another seed, found a lower form, by over 0.02 J/m², in 3 of 34 films with an ending or moved ions that keep their phase. The largest gain was 0.09 J/m², or 8% of their mean surface energy. The records give the forms so found, but a film with no such start may have missed as much."], "members": [{"member": "2 layers", "note": "It has left its phase, as it was cut.", "r²SCAN+rVV10": -1010.0, "r²SCAN": -1093.5, "PBEsol": -893.7, "LDA": -1067.8, "one-shot HSE06": -944.0, "HSE06": -945.6}, {"member": "4 layers", "note": "It has left its phase, as it was cut, and its middle fits the polar orthorhombic (Pca2₁) crystal. The bare film that its change counts from is only metastable, 0.08 J/m² over one that has left the phase, in r²SCAN+rVV10.", "r²SCAN+rVV10": -453.9, "r²SCAN": -489.9, "PBEsol": -396.4, "LDA": -502.5, "one-shot HSE06": -414.4, "HSE06": -415.4}, {"member": "6 layers", "note": "A film that we count as having left this phase is 0.46 J/m² lower in r²SCAN+rVV10. Any faces with which it leaves its phase are passed over, so its faces needn't be those that it has at other thicknesses. The bare film that its change counts from is only metastable, 0.19 J/m² over one that has left the phase, in r²SCAN+rVV10.", "r²SCAN+rVV10": -97.0, "r²SCAN": -114.4, "PBEsol": -64.0, "LDA": -148.9, "one-shot HSE06": -52.4, "HSE06": -53.4}, {"member": "8 layers", "note": "A film that we count as having left this phase is 0.46 J/m² lower in r²SCAN+rVV10. Any faces with which it leaves its phase are passed over, so its faces needn't be those that it has at other thicknesses.", "r²SCAN+rVV10": -35.6, "r²SCAN": -44.6, "PBEsol": -9.1, "LDA": -73.8, "one-shot HSE06": 4.1, "HSE06": 3.2}], "agreement": {"margin": 3.0, "all methods": {"on_each_member's_sign": {"agree": 3, "disagree": 1}, "on_each_pair's_order": {"agree": 6, "disagree": 0}}, "r²SCAN against r²SCAN+rVV10": {"on_each_member's_sign": {"agree": 4, "disagree": 0}, "on_each_pair's_order": {"agree": 6, "disagree": 0}, "mean_difference": -36.5, "mean_absolute_difference_as_percent_of_the_mean_size": 9.1, "mean_absolute_difference_in_changes_between_members_as_percent_of_their_mean_size": 7.4}, "PBEsol against r²SCAN+rVV10": {"on_each_member's_sign": {"agree": 4, "disagree": 0}, "on_each_pair's_order": {"agree": 6, "disagree": 0}, "mean_difference": 58.3, "mean_absolute_difference_as_percent_of_the_mean_size": 14.6, "mean_absolute_difference_in_changes_between_members_as_percent_of_their_mean_size": 9.0}, "LDA against r²SCAN+rVV10": {"on_each_member's_sign": {"agree": 4, "disagree": 0}, "on_each_pair's_order": {"agree": 6, "disagree": 0}, "mean_difference": -49.1, "mean_absolute_difference_as_percent_of_the_mean_size": 12.3, "mean_absolute_difference_in_changes_between_members_as_percent_of_their_mean_size": 1.9}, "one-shot HSE06 against r²SCAN+rVV10": {"on_each_member's_sign": {"agree": 3, "disagree": 1}, "on_each_pair's_order": {"agree": 6, "disagree": 0}, "mean_difference": 47.5, "mean_absolute_difference_as_percent_of_the_mean_size": 11.9, "mean_absolute_difference_in_changes_between_members_as_percent_of_their_mean_size": 2.6}, "HSE06 against r²SCAN+rVV10": {"on_each_member's_sign": {"agree": 3, "disagree": 1}, "on_each_pair's_order": {"agree": 6, "disagree": 0}, "mean_difference": 46.3, "mean_absolute_difference_as_percent_of_the_mean_size": 11.6, "mean_absolute_difference_in_changes_between_members_as_percent_of_their_mean_size": 2.5}}}, {"quantity": "the film's gap, in eV", "methods_and_checks": ["Single points, in VASP unless another code is named, on r²SCAN+rVV10 structures that the learned potential PET-MAD searched, at 0 K with static nuclei. One-shot HSE06 is HSE06's energy and levels on r²SCAN+rVV10's orbitals, without self-consistency. The crystals' ionisation energies in HSE06, one-shot or self-consistent, against 9 from photoemission on oxides and GaN: 7% off on average (our mark is 10%), and 3 are too large in size; the changes between them are 71% off (mark 50%), and 24 of 27 go the right way. This missed our marks. A search with twice the effort, from another seed, found a lower form, by over 0.02 J/m², in 3 of 34 films with an ending or moved ions that keep their phase. The largest gain was 0.09 J/m², or 8% of their mean surface energy. The records give the forms so found, but a film with no such start may have missed as much. One-shot gaps are wider than self-consistent ones by 10% in TiO2, 32% in CeO2, and within 5% of them in our other compounds that had both."], "members": [{"member": "2 layers", "note": "It has left its phase, as it was cut.", "r²SCAN+rVV10": 5.33, "one-shot HSE06": 6.67, "HSE06": 6.58}, {"member": "4 layers", "note": "It has left its phase, as it was cut, and its middle fits the polar orthorhombic (Pca2₁) crystal. The bare film that its change counts from is only metastable, 0.08 J/m² over one that has left the phase, in r²SCAN+rVV10.", "r²SCAN+rVV10": 5.0, "one-shot HSE06": 6.29, "HSE06": 6.21}, {"member": "6 layers", "note": "A film that we count as having left this phase is 0.46 J/m² lower in r²SCAN+rVV10. Any faces with which it leaves its phase are passed over, so its faces needn't be those that it has at other thicknesses. The bare film that its change counts from is only metastable, 0.19 J/m² over one that has left the phase, in r²SCAN+rVV10.", "r²SCAN+rVV10": 4.59, "one-shot HSE06": 5.88, "HSE06": 5.7}, {"member": "8 layers", "note": "A film that we count as having left this phase is 0.46 J/m² lower in r²SCAN+rVV10. Any faces with which it leaves its phase are passed over, so its faces needn't be those that it has at other thicknesses.", "r²SCAN+rVV10": 4.69, "one-shot HSE06": 5.98, "HSE06": 5.8}], "agreement": {"margin": 0.05, "all methods": {"on_each_member's_sign": {"agree": 4, "disagree": 0}, "on_each_pair's_order": {"agree": 6, "disagree": 0}}, "one-shot HSE06 against r²SCAN+rVV10": {"on_each_member's_sign": {"agree": 4, "disagree": 0}, "on_each_pair's_order": {"agree": 6, "disagree": 0}, "mean_difference": 1.3, "mean_absolute_difference_as_percent_of_the_mean_size": 26.6, "mean_absolute_difference_in_changes_between_members_as_percent_of_their_mean_size": 5.9}, "HSE06 against r²SCAN+rVV10": {"on_each_member's_sign": {"agree": 4, "disagree": 0}, "on_each_pair's_order": {"agree": 6, "disagree": 0}, "mean_difference": 1.17, "mean_absolute_difference_as_percent_of_the_mean_size": 23.9, "mean_absolute_difference_in_changes_between_members_as_percent_of_their_mean_size": 20.6}}}, {"quantity": "the crystal's ionisation energy through the film's faces, as their mean, in eV", "methods_and_checks": ["Single points, in VASP unless another code is named, on r²SCAN+rVV10 structures that the learned potential PET-MAD searched, at 0 K with static nuclei. One-shot HSE06 is HSE06's energy and levels on r²SCAN+rVV10's orbitals, without self-consistency. The crystals' ionisation energies in HSE06, one-shot or self-consistent, against 9 from photoemission on oxides and GaN: 7% off on average (our mark is 10%), and 3 are too large in size; the changes between them are 71% off (mark 50%), and 24 of 27 go the right way. This missed our marks. A search with twice the effort, from another seed, found a lower form, by over 0.02 J/m², in 3 of 34 films with an ending or moved ions that keep their phase. The largest gain was 0.09 J/m², or 8% of their mean surface energy. The records give the forms so found, but a film with no such start may have missed as much. One-shot gaps are wider than self-consistent ones by 10% in TiO2, 32% in CeO2, and within 5% of them in our other compounds that had both."], "members": [{"member": "2 layers", "note": "It has left its phase, as it was cut."}, {"member": "4 layers", "note": "It has left its phase, as it was cut, and its middle fits the polar orthorhombic (Pca2₁) crystal. The bare film that its change counts from is only metastable, 0.08 J/m² over one that has left the phase, in r²SCAN+rVV10."}, {"member": "6 layers", "note": "A film that we count as having left this phase is 0.46 J/m² lower in r²SCAN+rVV10. Any faces with which it leaves its phase are passed over, so its faces needn't be those that it has at other thicknesses. The bare film that its change counts from is only metastable, 0.19 J/m² over one that has left the phase, in r²SCAN+rVV10.", "r²SCAN+rVV10": 8.71, "one-shot HSE06": 9.43, "HSE06": 9.53}, {"member": "8 layers", "note": "A film that we count as having left this phase is 0.46 J/m² lower in r²SCAN+rVV10. Any faces with which it leaves its phase are passed over, so its faces needn't be those that it has at other thicknesses.", "r²SCAN+rVV10": 8.78, "one-shot HSE06": 9.49, "HSE06": 9.59}], "agreement": {"margin": 0.05, "all methods": {"on_each_member's_sign": {"agree": 2, "disagree": 0}, "on_each_pair's_order": {"agree": 1, "disagree": 0}}, "one-shot HSE06 against r²SCAN+rVV10": {"on_each_member's_sign": {"agree": 2, "disagree": 0}, "on_each_pair's_order": {"agree": 1, "disagree": 0}, "mean_difference": 0.715, "mean_absolute_difference_as_percent_of_the_mean_size": 8.2, "mean_absolute_difference_in_changes_between_members_as_percent_of_their_mean_size": 14.3}, "HSE06 against r²SCAN+rVV10": {"on_each_member's_sign": {"agree": 2, "disagree": 0}, "on_each_pair's_order": {"agree": 1, "disagree": 0}, "mean_difference": 0.815, "mean_absolute_difference_as_percent_of_the_mean_size": 9.3, "mean_absolute_difference_in_changes_between_members_as_percent_of_their_mean_size": 14.3}}}, {"quantity": "the energy of the change from the bare film, against free HF and H2O at 0 K, in eV for each (O replaced by 2 F)", "methods_and_checks": ["Single points, in VASP unless another code is named, on r²SCAN+rVV10 structures that the learned potential PET-MAD searched, at 0 K with static nuclei. One-shot HSE06 is HSE06's energy and levels on r²SCAN+rVV10's orbitals, without self-consistency. It hasn't been checked against measurements. A search with twice the effort, from another seed, found a lower form, by over 0.02 J/m², in 3 of 34 films with an ending or moved ions that keep their phase. The largest gain was 0.09 J/m², or 8% of their mean surface energy. The records give the forms so found, but a film with no such start may have missed as much."], "members": [{"member": "2 layers", "note": "It has left its phase, as it was cut.", "r²SCAN+rVV10": -2.433, "r²SCAN": -2.333, "PBEsol": -2.082, "LDA": -2.459, "one-shot HSE06": -2.069, "HSE06": -2.067}, {"member": "4 layers", "note": "It has left its phase, as it was cut, and its middle fits the polar orthorhombic (Pca2₁) crystal. The bare film that its change counts from is only metastable, 0.08 J/m² over one that has left the phase, in r²SCAN+rVV10.", "r²SCAN+rVV10": -2.554, "r²SCAN": -2.442, "PBEsol": -2.196, "LDA": -2.606, "one-shot HSE06": -2.188, "HSE06": -2.186}, {"member": "6 layers", "note": "A film that we count as having left this phase is 0.46 J/m² lower in r²SCAN+rVV10. Any faces with which it leaves its phase are passed over, so its faces needn't be those that it has at other thicknesses. The bare film that its change counts from is only metastable, 0.19 J/m² over one that has left the phase, in r²SCAN+rVV10.", "r²SCAN+rVV10": -2.082, "r²SCAN": -1.964, "PBEsol": -1.742, "LDA": -2.177, "one-shot HSE06": -1.681, "HSE06": -1.679}, {"member": "8 layers", "note": "A film that we count as having left this phase is 0.46 J/m² lower in r²SCAN+rVV10. Any faces with which it leaves its phase are passed over, so its faces needn't be those that it has at other thicknesses.", "r²SCAN+rVV10": -2.063, "r²SCAN": -1.948, "PBEsol": -1.723, "LDA": -2.146, "one-shot HSE06": -1.665, "HSE06": -1.663}], "agreement": {"margin": 0.03, "all methods": {"on_each_member's_sign": {"agree": 4, "disagree": 0}, "on_each_pair's_order": {"agree": 5, "disagree": 0, "too_close_to_tell": 1}}, "r²SCAN against r²SCAN+rVV10": {"on_each_member's_sign": {"agree": 4, "disagree": 0}, "on_each_pair's_order": {"agree": 5, "disagree": 0, "too_close_to_tell": 1}, "mean_difference": 0.111, "mean_absolute_difference_as_percent_of_the_mean_size": 4.9, "mean_absolute_difference_in_changes_between_members_as_percent_of_their_mean_size": 3.1}, "PBEsol against r²SCAN+rVV10": {"on_each_member's_sign": {"agree": 4, "disagree": 0}, "on_each_pair's_order": {"agree": 5, "disagree": 0, "too_close_to_tell": 1}, "mean_difference": 0.347, "mean_absolute_difference_as_percent_of_the_mean_size": 15.2, "mean_absolute_difference_in_changes_between_members_as_percent_of_their_mean_size": 3.6}, "LDA against r²SCAN+rVV10": {"on_each_member's_sign": {"agree": 4, "disagree": 0}, "on_each_pair's_order": {"agree": 5, "disagree": 0, "too_close_to_tell": 1}, "mean_difference": -0.064, "mean_absolute_difference_as_percent_of_the_mean_size": 2.8, "mean_absolute_difference_in_changes_between_members_as_percent_of_their_mean_size": 13.0}, "one-shot HSE06 against r²SCAN+rVV10": {"on_each_member's_sign": {"agree": 4, "disagree": 0}, "on_each_pair's_order": {"agree": 5, "disagree": 0, "too_close_to_tell": 1}, "mean_difference": 0.382, "mean_absolute_difference_as_percent_of_the_mean_size": 16.7, "mean_absolute_difference_in_changes_between_members_as_percent_of_their_mean_size": 7.8}, "HSE06 against r²SCAN+rVV10": {"on_each_member's_sign": {"agree": 4, "disagree": 0}, "on_each_pair's_order": {"agree": 5, "disagree": 0, "too_close_to_tell": 1}, "mean_difference": 0.384, "mean_absolute_difference_as_percent_of_the_mean_size": 16.8, "mean_absolute_difference_in_changes_between_members_as_percent_of_their_mean_size": 7.8}}}, {"quantity": "the mean surface stress, in N/m", "methods_and_checks": ["Single points, in VASP unless another code is named, on r²SCAN+rVV10 structures that the learned potential PET-MAD searched, at 0 K with static nuclei. One-shot HSE06 is HSE06's energy and levels on r²SCAN+rVV10's orbitals, without self-consistency. It hasn't been checked against measurements. A search with twice the effort, from another seed, found a lower form, by over 0.02 J/m², in 3 of 34 films with an ending or moved ions that keep their phase. The largest gain was 0.09 J/m², or 8% of their mean surface energy. The records give the forms so found, but a film with no such start may have missed as much."], "members": [{"member": "2 layers", "note": "It has left its phase, as it was cut."}, {"member": "4 layers", "note": "It has left its phase, as it was cut, and its middle fits the polar orthorhombic (Pca2₁) crystal. The bare film that its change counts from is only metastable, 0.08 J/m² over one that has left the phase, in r²SCAN+rVV10."}, {"member": "6 layers", "note": "A film that we count as having left this phase is 0.46 J/m² lower in r²SCAN+rVV10. Any faces with which it leaves its phase are passed over, so its faces needn't be those that it has at other thicknesses. The bare film that its change counts from is only metastable, 0.19 J/m² over one that has left the phase, in r²SCAN+rVV10.", "r²SCAN+rVV10": -3.35}, {"member": "8 layers", "note": "A film that we count as having left this phase is 0.46 J/m² lower in r²SCAN+rVV10. Any faces with which it leaves its phase are passed over, so its faces needn't be those that it has at other thicknesses.", "r²SCAN+rVV10": -2.04}]}]}